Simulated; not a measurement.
{"formula": "RbEu(SeO4)2", "space_group": "C2/m", "property": "refractive index and optical absorption", "method": {"name": "r²SCAN by independent particles, moved to HSE06's gap, without excitons, local fields, phonons or spin–orbit coupling", "program": "dft", "known_error": "We have no test on magnets, and in our tests on 54 other crystals with direct gaps over 1.2 eV, it missed the refractive index measured below the gap by 3% on average."}, "notes": ["Spin–orbit coupling, which is left out, splits a partly filled f shell, and may change the gap and this spectrum markedly.", "The onsets share the error of HSE06's gap. We have no test on trivalent europium, whose empty 4f level may set the gap, and in our tests on three chalcogenides of divalent europium, whose gaps start from 4f levels, HSE06 was 1 to 1.5 eV narrower than the measured gap.", "The remaining notes are on the crystal's structure and ground state.", "r²SCAN puts Eu's filled 4f levels too high, which narrows the gap of a compound of divalent Eu or closes it, and its volume can be 5% too small. It also binds trivalent Eu too weakly, by about 0.6 eV for each Eu atom beyond its usual error, in our test against measurement.", "Beside the open 4f shell of trivalent Ce, Eu or Yb, the gap in r²SCAN usually opens at the 4f levels, and was 4 to 8 times too narrow in our tests on five oxides.", "r²SCAN can choose the wrong magnetic order, or give one to a crystal that really has none."], "caution": "Some of these results are doubtful; see the notes after them.", "values": {"refractive_index_at_long_wavelengths": 1.6, "electronic_permittivity": 2.56, "refractive_index_at_589_nm": 1.62, "refractive_index_at_589_nm_by_polarisation": {"along b": 1.61, "nearly perpendicular to the bc plane": 1.62, "at 3° from c": 1.64}, "birefringence_at_long_wavelengths": 0.031, "birefringence_at_589_nm": 0.034, "abbe_number": 31, "onset_of_direct_absorption_at_1_per_μm_eV": 3.53, "onset_above_band_gap_eV": 0.05, "onset_of_direct_absorption_at_10_per_μm_eV": 4.0, "direct_absorption_at_589_nm_per_μm": 0, "efficiency_of_an_ideal_solar_cell_0.5_μm_thick_by_direct_absorption_percent": 1.1}, "structure": {"cell": {"a": 8.916, "b": 5.832, "c": 8.615, "beta": 93.6}, "sites": [["Rb", "2a", 0, 0, 0], ["Eu", "2c", 0, 0, 0.5], ["Se", "4i", 0.3785, 0, 0.7194], ["O", "4i", 0.2498, 0, 0.5729], ["O", "4i", 0.3116, 0, 0.8893], ["O", "8j", 0.0165, 0.2695, 0.3025]], "relaxed_in": "r²SCAN", "starting_structure": "a guess, made by putting other elements into another crystal's structure, and relaxing or resizing it with learned potentials"}, "ground_state": {"method": "r²SCAN", "program": "dft", "energy_above_hull_meV_per_atom": 0, "magnetic_order": "ferromagnetic", "kind_of_order_is_decided_in_this_method": false}, "notes_on_the_results": {"notes": ["Every transition is moved up by 2.73 eV, which makes the least direct gap 3.48 eV, as in HSE06. That is also its band gap, to within 0.02 eV.", "The transition across r²SCAN's least direct gap, at Γ, is forbidden or nearly so: its Kane energy 2|p|²/m is under 0.01 eV. No transition at that point up to 3.0 eV higher has a mean Kane energy of 1 eV.", "Some polarisation reaches 1 per μm at 3.50 eV, and at 3.88 eV all of them do, a spread of 0.38 eV. The first polarisation lies along b and the last nearly perpendicular to the bc plane, 90° apart.", "Up to 10 eV, the mean ε₂, smoothed by 0.1 eV, has peaks of 1.3 at 4.1 eV and 0.29 at 5.4 eV.", "The shift exceeds the gap that it corrects, so the strength of the absorption near the edge is uncertain. Where that absorption is strong, the index is uncertain too, even at long wavelengths. In a magnet one shift for all transitions is crude, and those within an ion's own shell, which colour many such crystals, are missing. r²SCAN misplaces the f levels of Eu, so the transitions from or to them are unreliable.", "The remaining notes are on the crystal's structure and ground state.", "Its Eu has a moment of about 6 μB, which marks it as trivalent, or nearly so. The real trivalent ion has no moment in its ground state, since its orbital moment, which is left out here, cancels its spin. r²SCAN also puts its one empty majority-spin 4f level at or just above the Fermi level, which closes any real gap or makes it far too narrow.", "The magnetic order is undecided, since the lowest states are too close to rank with confidence."]}, "run_times": {"this_property": ["HSE06 single point with band energies (12 atoms, 36 k-points, bands at 4 k-points, spin-polarised): 34 s on 16 vCPUs (AMD EPYC).", "r²SCAN single point with independent-particle optics (12 atoms, 196 k-points, 113 bands, k·p interpolation between the k-points, spin-polarised): 35 s on 16 vCPUs (AMD EPYC).", "r²SCAN single point with independent-particle optics (12 atoms, 196 k-points, 1 k-point for the optics, 29 empty bands, spin-polarised): 39 s on 16 vCPUs (AMD EPYC).", "Together these used 29 vCPU-minutes."]}}